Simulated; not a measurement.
{"formula": "Cs5BrCl4", "space_group": "I4/m", "property": "band gap", "method": {"name": "HSE06, without phonons or spin–orbit coupling, but for the values that name the coupling", "program": "dft"}, "notes": ["Coordinates of k are in the reciprocal axes of the conventional cell."], "structure": {"cell": {"a": 11.039, "c": 6.992}, "sites": [["Cs", "2a", 0, 0, 0], ["Cs", "8h", 0.1924, 0.3969, 0], ["Br", "2b", 0, 0, 0.5], ["Cl", "8h", 0.1033, 0.7, 0]], "relaxed_in": "r²SCAN+rVV10", "starting_structure": "a calculated one from the Alexandria database"}, "values": {"band_gap_eV": 5.77, "gap_type": "direct", "valence_top_at": "Γ", "conduction_bottom_at": "Γ", "least_direct_gap_eV": 5.77, "band_gap_with_spin_orbit_eV": 5.69}, "ground_state": {"method": "r²SCAN+rVV10", "program": "dft", "energy_above_hull_meV_per_atom": 42, "band_gap_eV": 5.05, "magnetic_order": "none"}, "notes_on_the_results": {"notes": ["The valence bands are as high at the zone-boundary point k = (1, 0, 0), to within 0.01 eV.", "The gap with spin–orbit coupling is HSE06's, less the 0.08 eV that the coupling takes from the gap in r²SCAN on this structure."], "on_the_method": {"known_error": "In our tests on ten ionic halides to which it gave 4 to 6 eV, HSE06 was 1.1 to 2.6 eV narrower than the measured band gap."}}, "run_times": {"this_property": ["HSE06 single point with band energies (10 atoms, 3×3×3 k-mesh, bands at 4 k-points): 28 s on 16 vCPUs (Intel Xeon).", "r²SCAN single point, 2 runs (10 atoms): 10 s (24 k-points) and 14 s (96 k-points) on 4 vCPUs (Intel Xeon).", "r²SCAN single point with band energies, 2 runs (10 atoms, 24 k-points): 12 s (bands at 6 k-points) and 22 s (bands at 37 k-points) on 4 vCPUs (Intel Xeon).", "r²SCAN+SOC single point with band energies (10 atoms, 24 k-points, with a search for the band edges over many further k-points): 16 s on 16 vCPUs (Intel Xeon).", "Together these used 16 vCPU-minutes.", "Of these, the runs added for a study of the band edges with spin–orbit coupling (methods run: r²SCAN, r²SCAN+SOC) used 8.1 vCPU-minutes.", "A calculation may also rest on runs that weren't added for it."]}}